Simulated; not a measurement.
{"formula": "FeNi12Al3", "space_group": "P4/mmm", "property": "magnetic ground state among collinear orders", "method": {"name": "r²SCAN", "program": "dft", "known_error": "On metals of V to Ni other than oxides and halides in our tests, it told rightly whether a magnet has a net moment or is an antiferromagnet in 82 of 96, made strong magnets' net moments 14% too large on average, and gave moments to 13 of 22 that have no magnetic order. Its competing phases and elements may have used any of our builds. Put on one zero, their energies agreed within 0.13 meV per atom in nine of ten, but about one magnetic run in fifty ended in another state."}, "notes": ["The moments are spins alone, and a site's is that within a sphere whose radius is about 0.4 of its atom's shortest bond.", "A label such as Ni1 counts that element's sites, in the structure's order.", "Moments that are too large can reverse the polarisation's sign, as they do in iron.", "In our tests r²SCAN made most magnetic metals' net moments too large, a few by over half. A weak moment can be several times too large, and even a large one may not be real."], "caution": "Some of these results are doubtful; see the notes after them.", "structure": {"cell": {"a": 3.525, "c": 14.084}, "sites": [["Fe", "1a", 0, 0, 0], ["Ni", "1c", 0.5, 0.5, 0], ["Ni", "1d", 0.5, 0.5, 0.5], ["Ni", "2h", 0.5, 0.5, 0.2496], ["Ni", "4i", 0, 0.5, 0.1231], ["Ni", "4i", 0, 0.5, 0.3747], ["Al", "1b", 0, 0, 0.5], ["Al", "2g", 0, 0, 0.2502]], "relaxed_in": "r²SCAN", "starting_structure": "a calculated one from the Alexandria database"}, "values": {"magnetic_order": "ferromagnetic", "kind_of_order_is_decided_in_this_method": true, "net_moment_μB_per_formula_unit": 8.04, "magnetisation_T": 0.54, "site_moments_μB": {"Fe": 3.2, "Ni1": 0.74, "Ni2": 0.37, "Ni3": 0.39, "Ni4": 0.63, "Ni5": 0.34, "Al1": -0.04, "Al2": -0.04}, "spin_polarisation_at_fermi_level_percent": -55, "list_of_orders": [{"order": "parallel spins", "energy_meV_per_magnetic_atom": 0}, {"order": "spins opposed in none of the Fe–Fe pairs at 3.53 Å, none at 4.99 Å and half at 14.08 Å", "energy_meV_per_magnetic_atom": 6.6}, {"order": "spins opposed in none of the Fe–Fe pairs at 3.53 Å, none at 4.99 Å and all at 14.08 Å", "energy_meV_per_magnetic_atom": 11.3}, {"order": "spins opposed in half of the Fe–Fe pairs at 3.53 Å, half at 4.99 Å and all at 14.08 Å", "energy_meV_per_magnetic_atom": 68}, {"order": "spins opposed in all of the Fe–Fe pairs at 3.53 Å, none at 4.99 Å and none at 14.08 Å", "energy_meV_per_magnetic_atom": 74}]}, "ground_state": {"method": "r²SCAN", "program": "dft", "energy_above_hull_meV_per_atom": 0}, "notes_on_the_results": {"notes": ["By their coarse meshes of k-points, the list's energies can be several meV off.", "The polarisation is averaged over about 0.1 eV, and is negative since it favours the minority spin.", "This is the lowest state found from ten collinear starts. The list's distances and energies, per magnetic atom, are from rougher runs with fewer k-points, on the structure relaxed from parallel spins. With the two compared states relaxed and with the full k-points, the best other state of short period (spins opposed in none of the pairs at 3.53 Å, none at 4.99 Å and all at 14.08 Å) lies 11.1 meV per magnetic atom higher. An order that turns over less often, as with two layers up and two down, or unevenly, as with one spin in four, lies closer to parallel spins, at +6.6 meV per magnetic atom in the rougher runs, but isn't counted as the best other state. The list leaves out further states, from +69 up. The atoms that count as magnetic here are all of the Fe and 5/12 of the Ni."]}}